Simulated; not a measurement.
{"formula": "Fe3Ir", "space_group": "P4/mmm", "property": "surface energy and work function", "of": {"face": "(1 1 0)", "terminations": ["half a plane of Fe, with FeIr at 1.47 Å beneath it as cut", "half a plane of Fe, with FeIr at 1.47 Å beneath it as cut"]}, "method": {"name": "r²SCAN on a slab", "program": "dft", "known_error": "In our r²SCAN tests on four faces of Fe and Ni, work functions were 0.25 to 1.0 eV too low, and Fe's mean surface energy matched measurement; other magnets' are untested."}, "notes": ["The slab was started in the crystal's magnetic order, and no other was tried at the face.", "The surface stress is rough: in our test on one face of a metal, it went from 0.8 to 1.9 N/m with the mesh and the thickness.", "The moments are sizes, for each element's outermost atoms, however deep those lie. Each is within a sphere whose radius is about 0.4 of its atom's shortest bond, so a change in that bond at the face changes the value by that alone.", "The cut leaves half of one plane on each side, and a face that ends in a whole plane can have very different values.", "The cut breaks 40.5 Fe–Fe (2.55 to 2.95 Å) and 34.7 Fe–Ir (2.55 to 2.95 Å) bonds per nm², for the two new faces together.", "The slab's two sides end in the same planes, but their atoms may lie differently, so its energy and stress are their means, and any pair of numbers has one for each.", "The slab is bare and stoichiometric. A learned potential (PET-OMat) chose its cut and starting positions, from which r²SCAN relaxed it, with its middle held. A reconstruction may have been missed, and no other thickness was tried.", "The values leave out spin–orbit coupling.", "The remaining notes are on the crystal's structure and ground state.", "The magnetic orders were compared without spin–orbit coupling, which is strong on Ir, and can change which is lowest.", "r²SCAN can give a metal moments that are too large, or that the real one lacks, and can choose the wrong order."], "values": {"mean_surface_energy_J_per_m2": 2.84, "work_function_eV": [4.04, 3.95], "mean_tensile_surface_stress_averaged_over_directions_N_per_m": 2.5, "outer_atoms_move_out_from_slab_middle_A": [{"Fe": -0.14}, {"Fe": -0.13}], "moment_within_spheres_of_topmost_atoms_μB": [{"Fe": 3.25, "Ir": 0.84}, {"Fe": 3.26, "Ir": 0.85}], "their_moment_within_spheres_in_the_crystal_μB": [{"Fe": 3.08, "Ir": 0.81}, {"Fe": 3.08, "Ir": 0.81}]}, "structure": {"cell": {"a": 4.17, "c": 2.93}, "sites": [["Fe", "1a", 0, 0, 0], ["Fe", "2e", 0, 0.5, 0.5], ["Ir", "1c", 0.5, 0.5, 0]], "relaxed_in": "r²SCAN", "starting_structure": "a calculated one from the Alexandria database", "slab": {"atoms": 32, "thickness_A": 11.8, "surface_cell": {"a": 2.93, "b": 11.79, "gamma": 90.0}}}, "ground_state": {"method": "r²SCAN", "program": "dft", "energy_above_hull_meV_per_atom": 0, "magnetic_order": "ferromagnetic"}, "notes_on_the_results": {"notes": ["Another cut of this face gives 2.76 J/m², as the mean of its two sides."]}, "run_times": {"this_property": ["The learned potential PET-OMat, first guess at the structure, which DFT may not use (4 atoms): 10 s on 4 vCPUs (AMD EPYC).", "The learned potential PET-OMat, screening and relaxations of candidate slabs, 3 runs (at most 96 atoms): from 28 s (1 face) to 1.9 min (13 faces) on 16 vCPUs, summing to 3.0 min.", "r²SCAN relaxation in a fixed cell, 5 runs (spin-polarised, cell with vacuum): from 38 s (12 atoms, 117 k-points, 4 steps) to 3.7 min (32 atoms, 52 k-points, 5 steps) on 16 vCPUs (Intel Xeon), summing to 8.7 min.", "r²SCAN single point, 7 runs (spin-polarised): from 32 s (8 atoms, 2,093 k-points) to 3.0 min (32 atoms, 91 k-points, cell with vacuum) on 16 vCPUs (Intel Xeon), summing to 9.7 min.", "r²SCAN single point, 3 runs (4 atoms, spin-polarised): from 23 s (3,887 k-points) to 72 s (4,180 k-points) on 4 vCPUs (Intel Xeon), summing to 2.3 min.", "Together these used 5.9 vCPU-hours.", "These runs were for 5 cuts of its faces together."]}}